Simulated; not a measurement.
{"formula": "Sr6MgAu", "space_group": "Amm2", "property": "relaxed structure and formation energy", "method": {"name": "r²SCAN", "program": "dft", "known_error": "On alloys and other crystals with few anions or none in our tests, it missed measured formation enthalpies by 0.05 eV per atom and volumes by 1.5% on average. Its competing phases and elements may have used any of our builds. Put on one zero, their energies agreed within 0.13 meV per atom in nine of ten, but about one magnetic run in fifty ended in another state."}, "notes": ["A learned potential took the relaxation's first steps, and DFT finished it. No distortion of lower symmetry was looked for, except any that an order of spins or orbitals brings, so the crystal may be unstable against one.", "The values with spin–orbit coupling rest on a further run, with no atom moved and the spins started along c. All the others leave it out.", "The hull is built from a list of measured and predicted phases of these elements, in the same method. Most of those were relaxed by a learned potential and then loosely by DFT, which in a few left the potential's cell as it was.", "In our tests the cohesive energies of 22 transition metals missed by 0.4 eV per atom on average, and a compound carries its elements' errors in proportion.", "The states at the Fermi level are averaged over about 0.1 eV.", "A label such as Sr1 counts that element's sites, in the structure's order.", "The formation energy is relative to fcc Sr (ferromagnetic in r²SCAN, unlike the real metal; the moments lower that metal by about 8 meV per Sr atom), hcp Mg and fcc Au.", "Our list of phases has no other structure of this formula, so none was compared.", "r²SCAN can give a metal moments that are too large, or that the real one lacks, and can choose the wrong order."], "caution": "Some of these results are doubtful; see the notes after them.", "values": {"formation_energy_eV_per_atom": -0.178, "energy_above_hull_meV_per_atom": 67, "cohesive_energy_eV_per_atom": 2.17, "band_gap_eV": 0.0, "states_at_fermi_level_per_eV_per_atom": 0.87, "unenhanced_sommerfeld_coefficient_mJ_per_K2_per_mol_of_atoms": 2.05, "density_g_per_cm3": 3.35, "volume_Å3_per_atom": 46.29, "magnetic_order": "ferromagnetic", "kind_of_order_is_decided_in_this_method": false, "net_moment_μB_per_formula_unit": 0.46, "formation_energy_with_spin_orbit_eV_per_atom": -0.182, "band_gap_with_spin_orbit_eV": 0.0, "states_at_fermi_level_with_spin_orbit_per_eV_per_atom": 0.88, "dimensions_of_bonding": 3, "is_polar": true, "nearest_neighbours_Å": {"Mg–Au": 2.75, "Sr–Au": 3.26, "Sr–Mg": 3.49, "Sr–Sr": 4.01}, "neighbours": {"Sr1": "10 Sr at 4.03 to 4.40 Å", "Sr2": "2 Mg at 3.91 Å and 10 Sr at 4.09 to 4.65 Å", "Sr3": "2 Au at 3.36 Å (82° apart), 1 Mg at 3.79 Å and 10 Sr at 4.01 to 4.65 Å", "Sr4": "1 Au at 3.26 Å, 2 Mg at 3.49 Å and 5 Sr (2 at 4.03, 1 at 4.09 and 2 at 4.10 Å)", "Mg": "2 Au at 2.75 Å (106° apart) and 8 Sr (4 at 3.49, 2 at 3.79 and 2 at 3.91 Å)", "Au": "2 Mg at 2.75 Å (106° apart) and 6 Sr (2 at 3.26 and 4 at 3.36 Å)"}, "energy_above_that_mixture_meV_per_atom": 67}, "structure": {"cell": {"a": 4.397, "b": 12.142, "c": 13.872}, "sites": [["Sr", "2a", 0, 0, 0], ["Sr", "2b", 0.5, 0, 0.2564], ["Sr", "4d", 0, 0.1653, 0.7213], ["Sr", "4e", 0.5, 0.2226, 0.4773], ["Mg", "2a", 0, 0, 0.4893], ["Au", "2b", 0.5, 0, 0.6088]], "relaxed_in": "r²SCAN", "before_relaxation": {"source": "a calculated one from the Alexandria database", "space_group": "Amm2", "cell": {"a": 4.425, "b": 12.075, "c": 13.592}, "sites": [["Sr", "2a", 0, 0, 0], ["Sr", "2b", 0.5, 0, 0.2575], ["Sr", "4d", 0, 0.1698, 0.7273], ["Sr", "4e", 0.5, 0.2227, 0.4826], ["Mg", "2a", 0, 0, 0.491], ["Au", "2b", 0.5, 0, 0.6187]]}}, "notes_on_the_results": {"notes": ["The magnetic order is undecided, since no order with opposed spins was tried."]}, "run_times": {"relaxation_and_ground_state": ["The learned potential PET-MAD, first guess at the structure, which DFT may not use (8 atoms): 14 s on 4 vCPUs (AMD EPYC).", "r²SCAN single point, 4 runs (8 atoms): from 15 s (90 k-points, light settings) to 99 s (90 k-points, spin-polarised, light settings) on 4 vCPUs (AMD EPYC), summing to 3.5 min.", "r²SCAN relaxation, 4 runs (8 atoms): from 15 s (108 k-points, 5 steps) to 2.3 min (224 k-points, spin-polarised, 4 steps) on 16 vCPUs (AMD EPYC), summing to 4.0 min.", "r²SCAN single point with band energies (8 atoms, 224 k-points, bands at 118 k-points, spin-polarised): 1.8 min on 16 vCPUs (AMD EPYC).", "r²SCAN single point with density of states (8 atoms, 64 k-points, 512-point k-mesh for the density of states, spin-polarised): 38 s on 16 vCPUs (AMD EPYC).", "r²SCAN+SOC single point with density of states (8 atoms, 64 k-points, 512-point k-mesh for the density of states): 1.9 min on 16 vCPUs (AMD EPYC).", "Together these used 2.5 vCPU-hours."]}}